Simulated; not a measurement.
{"formula": "HfNb5Mo4", "space_group": "P4/mmm", "property": "orbital make-up of the electronic states", "method": {"name": "r²SCAN, with Löwdin's projections of the states", "program": "our DFT code", "known_error": "In our tests on 61 crystals, our DFT code and VASP agreed within 0.05 eV on a centre and 1 point on a share nine times in ten, but another choice of orbitals often changes a share by 10 to 60% of itself, and typically moves a centre by 0.1 eV, or by 0.3 for an early metal's d and 0.7 for a metal's p."}, "notes": ["Our DFT code projects the states on free atoms' orbitals, made orthogonal by Löwdin's method, and our own script averages over energy, so counts and shares are approximate.", "A shell's centre is the mean energy of the middle 80% of its filled states, over all its element's atoms, and its marks are the means around their 10% and 90% points. Its count includes its share of the bonds, so a formally empty shell has one too.", "Energies are from the Fermi level, and states are counted down to −17 eV. A shell may have gaps between its marks, so its centre is a mean and needn't be a level. Weight in a distant band can pull a mark far out, and the centre too.", "Densities of states are of both spins, and are converged to about 5%, except beside narrow peaks and in dips. Those at the Fermi level are averaged over about 0.1 eV, so beside a steep edge they take in its tail.", "The rest of the states lies in shells that aren't named, such as most elements' outer s, or in no orbital, as between the atoms. Most metals' empty p shells aren't projected on, so their neighbours' counts and shares take in part of that weight.", "These states are calculated without spin–orbit coupling, which would split Hf 5d."], "values": {"filled_shells": {"Hf 5d": {"electrons_per_atom": 3.0, "centre_eV": -1.51, "lower_mark_eV": -3.4, "upper_mark_eV": -0.3}, "Nb 4d": {"electrons_per_atom": 4.2, "centre_eV": -1.99, "lower_mark_eV": -3.7, "upper_mark_eV": -0.5}, "Mo 4d": {"electrons_per_atom": 5.3, "centre_eV": -1.99, "lower_mark_eV": -3.7, "upper_mark_eV": -0.5}}, "states_at_the_fermi_level_per_eV_per_atom": 0.94, "mean_states_per_eV_per_atom_in_ranges_from_the_fermi_level": {"−1.5 to 0 eV": 1.27, "−0.3 to 0 eV": 0.96, "0 to 0.3 eV": 0.78, "0 to 1.5 eV": 0.54}, "shares_at_the_fermi_level_percent": {"Nb 4d": 41, "Mo 4d": 31, "Hf 5d": 12, "the rest": 16}, "states_at_the_fermi_level_per_eV_per_atom_of_its_element": {"Hf 5d": 1.13, "Nb 4d": 0.78, "Mo 4d": 0.73}}, "structure": {"cell": {"a": 3.236, "c": 16.535}, "sites": [["Hf", "1a", 0, 0, 0], ["Nb", "1d", 0.5, 0.5, 0.5], ["Nb", "2h", 0.5, 0.5, 0.1161], ["Nb", "2h", 0.5, 0.5, 0.3066], ["Mo", "2g", 0, 0, 0.2074], ["Mo", "2g", 0, 0, 0.4033]], "relaxed_in": "r²SCAN", "starting_structure": "a calculated one from the Alexandria database"}, "ground_state": {"method": "r²SCAN", "program": "our DFT code", "energy_above_hull_meV_per_atom": 38, "magnetic_order": "none"}, "notes_on_the_results": {"notes": ["Within 1.5 eV of the Fermi level the density of states, per eV and atom and averaged over about 0.1 eV, is highest (1.61) at −0.70 eV. It stays above half of that from −2.38 to +0.13 eV, which reaches beyond those 1.5 eV. Within 1.5 eV of the Fermi level it is lowest (0.33) at +0.70 eV."]}, "run_times": {"this_property": ["Our DFT code, r²SCAN single point with density of states (10 atoms, 363 k-points, 1,600-point k-mesh for the density of states): 19 s on 16 vCPUs (AMD EPYC)."]}}